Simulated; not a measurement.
{"formula": "Rh3Be5", "space_group": "Cmmm", "property": "orbital make-up of the electronic states", "method": {"name": "r²SCAN, with Löwdin's projections of the states", "program": "our DFT code", "known_error": "In our tests on 61 crystals, our DFT code and VASP agreed within 0.05 eV on a centre and 1 point on a share nine times in ten, but another choice of orbitals often changes a share by 10 to 60% of itself, and typically moves a centre by 0.1 eV, or by 0.3 for an early metal's d and 0.7 for a metal's p."}, "notes": ["Our DFT code projects the states on free atoms' orbitals, made orthogonal by Löwdin's method, and our own script averages over energy, so counts and shares are approximate.", "A shell's centre is the mean energy of the middle 80% of its filled states, over all its element's atoms, and its marks are the means around their 10% and 90% points. Its count includes its share of the bonds, so a formally empty shell has one too.", "Energies are from the Fermi level, and states are counted down to −12 eV. A shell may have gaps between its marks, so its centre is a mean and needn't be a level. Weight in a distant band can pull a mark far out, and the centre too.", "Densities of states are of both spins, and are converged to about 5%, except beside narrow peaks and in dips. Those at the Fermi level are averaged over about 0.1 eV, so beside a steep edge they take in its tail."], "caution": "Some of these results are doubtful; see the notes after them.", "structure": {"cell": {"a": 5.642, "b": 7.391, "c": 3.829}, "sites": [["Rh", "2a", 0, 0, 0], ["Rh", "4j", 0, 0.2802, 0.5], ["Be", "2b", 0.5, 0, 0], ["Be", "4e", 0.25, 0.25, 0], ["Be", "4h", 0.2149, 0, 0.5]], "relaxed_in": "r²SCAN", "starting_structure": "a calculated one from the Alexandria database"}, "values": {"filled_shells": {"Rh 4d": {"electrons_per_atom": 8.3, "centre_eV": -3.29, "lower_mark_eV": -5.7, "upper_mark_eV": -1.4}}, "states_at_the_fermi_level_per_eV_per_atom": 0.12, "mean_states_per_eV_per_atom_in_ranges_from_the_fermi_level": {"−1.5 to 0 eV": 0.3, "−0.3 to 0 eV": 0.12, "0 to 0.3 eV": 0.13, "0 to 1.5 eV": 0.27}, "shares_at_the_fermi_level_percent": {"Rh 4d": 49, "the rest": 51}, "states_at_the_fermi_level_per_eV_per_atom_of_its_element": {"Rh 4d": 0.16}}, "ground_state": {"method": "r²SCAN", "program": "our DFT code", "energy_above_hull_meV_per_atom": 0, "magnetic_order": "none"}, "notes_on_the_results": {"notes": ["Within 1.5 eV of the Fermi level the density of states, per eV and atom and averaged over about 0.1 eV, is highest (0.66) at the lower end of that range. Within 1.5 eV of the Fermi level it is lowest (0.12) at −0.10 eV.", "The rest of the states lies in shells that aren't named, such as most elements' outer s, or in no orbital, as between the atoms. At the Fermi level it is so large that the named shells are a poor description. Most metals' empty p shells aren't projected on, so their neighbours' counts and shares take in part of that weight."]}, "run_times": {"this_property": ["Our DFT code, r²SCAN single point with density of states (8 atoms, 576 k-points, 3,825-point k-mesh for the density of states): 6 s on 16 vCPUs (AMD EPYC)."]}}